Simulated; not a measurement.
{"formula": "Cs2Yb2AsP", "space_group": "P4mm", "property": "Bader charges", "method": {"name": "r²SCAN+rVV10, with Bader's analysis of the density", "program": "our DFT code", "known_error": "In our tests on over 100 crystals, our DFT code's and VASP's mean charges of an element differed by 0.01 e in the median, and by about 0.3 e at most, in perchlorates, where our DFT code's match a calculation with all the electrons."}, "notes": ["A Bader charge is not an oxidation state: in a salt it's usually smaller, and in an alloy it also counts how the atoms share the space.", "Our own script averages the atoms' charges, and gives any maximum of the density on a bond between two like atoms of a non-metal or metalloid to those atoms.", "Electrons between the atoms, as in an electride, count as an atom's unless the density has a maximum there.", "The values leave out spin–orbit coupling.", "The remaining notes are on the crystal's structure and ground state.", "r²SCAN binds trivalent Yb too weakly, by about 0.6 eV for each Yb atom beyond its usual error, and divalent YbCl₂ by 0.4, in our tests against measurement."], "caution": "The crystal's structure or ground state is in some doubt; see the notes after the results.", "structure": {"cell": {"a": 5.021, "c": 8.169}, "sites": [["Cs", "1a", 0, 0, 0], ["Cs", "1b", 0.5, 0.5, 0.2469], ["Yb", "2c", 0.5, 0, 0.6299], ["As", "1a", 0, 0, 0.4479], ["P", "1b", 0.5, 0.5, 0.7938]], "relaxed_in": "r²SCAN+rVV10", "starting_structure": "a calculated one from the Open Quantum Materials Database"}, "values": {"mean_charges_e": {"Cs": 0.64, "Yb": 1.32, "As": -1.94, "P": -1.98}, "mean_basin_volumes_Å3": {"Cs": 40.6, "Yb": 19.4, "As": 44.1, "P": 41.9}}, "ground_state": {"method": "r²SCAN+rVV10", "program": "our DFT code", "energy_above_hull_meV_per_atom": 42, "magnetic_order": "none"}, "notes_on_the_results": {"notes": ["The remaining notes are on the crystal's structure and ground state.", "r²SCAN puts ytterbium's filled 4f states too high, which often closes a gap. In that functional the crystal's electrons nearly fill whole bands, so the real one may well be a semiconductor.", "Spin–orbit coupling takes the ground state's density of states at the Fermi level from 0.35 to 0.00 per eV per atom."]}, "run_times": {"this_property": ["Our DFT code, r²SCAN+rVV10 single point with Bader charges (6 atoms, 400 k-points): 51 s on 4 vCPUs (Intel Xeon)."]}}